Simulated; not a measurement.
{"formula": "NaLuGeO4", "space_group": "Pnma", "property": "electric field gradients and quadrupole couplings", "method": {"name": "r²SCAN", "program": "dft", "known_error": "In our tests on 74 crystals, 83 quadrupole couplings of various elements lay typically 10% from the measured ones, and within 25% four times in five, though small ones can be far off."}, "notes": ["The gradients are for atoms at rest. Vzz is the tensor's principal value of largest size. A coupling is the size of eQVzz/h, for the isotope's tabulated quadrupole moment Q (Stone, IAEA, INDC(NDS)-0833, 2021). A site's number counts its element's sites in the structure's order.", "Spin–orbit coupling is left out, which can move the gradients at and beside Lu. In our tests it moved some heavy elements' by next to nothing, and Bi's in Bi₂Se₃ by over half.", "The remaining notes are on the crystal's structure and ground state.", "The gap in r²SCAN is typically 20 to 30% too narrow, by our tests."], "caution": "Some of these results are doubtful; see the notes after them.", "values": {"sites": {"Na": {"Vzz_1e21_V_per_m2": 1.32, "asymmetry": 0.56, "Vzz_axis": "at 82° to its shortest bond (to O)", "isotope": "23Na", "quadrupole_coupling_size_MHz": 3.32, "highest_NQR_line_MHz": 1.75}, "Lu": {"Vzz_1e21_V_per_m2": 16.8, "asymmetry": 0.6, "isotope": "175Lu", "quadrupole_coupling_size_MHz": 1418, "highest_NQR_line_MHz": 292}, "Ge": {"Vzz_1e21_V_per_m2": 6.17, "asymmetry": 0.93, "isotope": "73Ge", "quadrupole_coupling_size_MHz": 29.3, "highest_NQR_line_MHz": 4.52}, "O1": {"Vzz_1e21_V_per_m2": 9.04, "asymmetry": 0.05, "isotope": "17O", "quadrupole_coupling_size_MHz": 5.6, "highest_NQR_line_MHz": 1.68}, "O2": {"Vzz_1e21_V_per_m2": 9.68, "asymmetry": 0.15, "isotope": "17O", "quadrupole_coupling_size_MHz": 5.99, "highest_NQR_line_MHz": 1.79}, "O3": {"Vzz_1e21_V_per_m2": 7.35, "asymmetry": 0.18, "isotope": "17O", "quadrupole_coupling_size_MHz": 4.55, "highest_NQR_line_MHz": 1.36}}}, "structure": {"cell": {"a": 11.248, "b": 6.337, "c": 5.233}, "sites": [["Na", "4a", 0, 0, 0], ["Lu", "4c", 0.2233, 0.25, 0.4957], ["Ge", "4c", 0.4023, 0.25, 0.0531], ["O", "4c", 0.047, 0.25, 0.3278], ["O", "4c", 0.3891, 0.25, 0.7245], ["O", "8d", 0.1753, 0.5401, 0.7092]], "relaxed_in": "r²SCAN", "starting_structure": "a calculated one from the Materials Project"}, "ground_state": {"method": "r²SCAN", "program": "dft", "energy_above_hull_meV_per_atom": 0, "magnetic_order": "none"}, "notes_on_the_results": {"notes": ["Where the asymmetry is near 1, Vzz's sign and axis say little."]}, "run_times": {"this_property": ["r²SCAN single point with electric field gradients (28 atoms, 108 k-points): 13 s on 16 vCPUs (AMD EPYC)."]}}